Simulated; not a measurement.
{"formula": "CrRh6Cu", "space_group": "P4/mmm", "property": "orbital make-up of the electronic states", "method": {"name": "r²SCAN, with Löwdin's projections of the states", "program": "our DFT code", "known_error": "In our tests on 61 crystals, our DFT code and VASP agreed within 0.05 eV on a centre and 1 point on a share nine times in ten, but another choice of orbitals often changes a share by 10 to 60% of itself, and typically moves a centre by 0.1 eV, or by 0.3 for an early metal's d and 0.7 for a metal's p."}, "notes": ["Our DFT code projects the states on free atoms' orbitals, made orthogonal by Löwdin's method, and our own script averages over energy, so counts and shares are approximate.", "A shell's centre is the mean energy of the middle 80% of its filled states, over all its element's atoms, and its marks are the means around their 10% and 90% points. Its count includes its share of the bonds, so a formally empty shell has one too.", "Energies are from the Fermi level, and states are counted down to −12 eV, or −17 for Cr 3d. A shell may have gaps between its marks, so its centre is a mean and needn't be a level. Weight in a distant band can pull a mark far out, and the centre too.", "Densities of states are of both spins, and are converged to about 5%, except beside narrow peaks and in dips. Those at the Fermi level are averaged over about 0.1 eV, so beside a steep edge they take in its tail.", "The rest of the states lies in shells that aren't named, such as most elements' outer s, or in no orbital, as between the atoms. Most metals' empty p shells aren't projected on, so their neighbours' counts and shares take in part of that weight.", "The remaining notes are on the crystal's structure and ground state.", "r²SCAN puts the magnetic metals Cr, Fe and Co too low in energy beside many of their compounds, so one that has been made can seem unstable, most of all where that element is among its competing phases.", "r²SCAN can give a metal moments that are too large, or that the real one lacks, and can choose the wrong order."], "caution": "The crystal's structure or ground state is in some doubt; see the notes after the results.", "structure": {"cell": {"a": 3.768, "c": 7.544}, "sites": [["Cr", "1a", 0, 0, 0], ["Rh", "1c", 0.5, 0.5, 0], ["Rh", "1d", 0.5, 0.5, 0.5], ["Rh", "4i", 0, 0.5, 0.2475], ["Cu", "1b", 0, 0, 0.5]], "relaxed_in": "r²SCAN", "starting_structure": "a calculated one from the Alexandria database"}, "values": {"filled_shells": {"Cr 3d": {"electrons_per_atom": 4.9, "centre_eV": -2.41, "lower_mark_eV": -5.0, "upper_mark_eV": -0.6}, "Rh 4d": {"electrons_per_atom": 8.2, "centre_eV": -2.94, "lower_mark_eV": -5.2, "upper_mark_eV": -0.6}, "Cu 3d": {"electrons_per_atom": 9.7, "centre_eV": -2.74, "lower_mark_eV": -4.4, "upper_mark_eV": -1.2}}, "states_at_the_fermi_level_per_eV_per_atom": 1.02, "mean_states_per_eV_per_atom_in_ranges_from_the_fermi_level": {"−1.5 to 0 eV": 1.35, "−0.3 to 0 eV": 0.99, "0 to 0.3 eV": 1.06, "0 to 1.5 eV": 0.89}, "shares_at_the_fermi_level_percent": {"Rh 4d": 78, "Cr 3d": 10, "Cu 3d": 5, "the rest": 7}, "states_at_the_fermi_level_per_eV_per_atom_of_its_element": {"Cr 3d": 0.84, "Rh 4d": 1.06, "Cu 3d": 0.38}}, "ground_state": {"method": "r²SCAN", "program": "our DFT code", "energy_above_hull_meV_per_atom": 31, "magnetic_order": "antiferromagnetic", "kind_of_order_is_decided_in_this_method": false}, "notes_on_the_results": {"notes": ["Within 1.5 eV of the Fermi level the density of states, per eV and atom and averaged over about 0.1 eV, is highest (1.62) at the lower end of that range. Within 1.5 eV of the Fermi level it is lowest (0.45) at the upper end of that range.", "The remaining notes are on the crystal's structure and ground state.", "The magnetic order is undecided, since the lowest states are too close to rank with confidence."]}, "run_times": {"this_property": ["Our DFT code, r²SCAN single point with density of states (16 atoms, 245 k-points, 1,521-point k-mesh for the density of states, spin-polarised): 69 s on 16 vCPUs (AMD EPYC)."]}}